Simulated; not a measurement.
{"formula": "K3FeO3", "space_group": "C2/m", "property": "effective masses", "method": {"name": "r²SCAN+U without spin–orbit coupling or phonons, as the bare bands' conductivity masses, averaged over each edge's carriers at 300 K", "program": "The DFT code and BoltzTraP2 26.3.1"}, "notes": ["A carrier's mass is the harmonic mean over directions.", "The distance to the next band is the least at one k-point, among the states within 0.1 eV of the edge.", "The moments are held in their order, which a real crystal may have lost at 300 K. Another order, even of nearly the same energy, can halve or double a heavy mass.", "These masses can depend strongly on the U, and with the same U two codes differed by a quarter in one of our tests. Real carriers in such a crystal may hop as small polarons, which are left out.", "The remaining notes are on the crystal's structure and ground state.", "A real form can lie above another if it is made at high pressure or temperature. DFT can also misrank two forms, as r²SCAN puts rutile above anatase, and hcp Co above bcc.", "In our tests on oxides, the gap in r²SCAN with a U missed measured ones by 0.5 eV on average, and was about as often too wide as too narrow.", "r²SCAN+U can choose the wrong magnetic order, or give one to a crystal that really has none."], "caution": "Some of these results are doubtful; see the notes after them.", "values": {"electron_mass_mₑ": 0.97, "electron_masses_by_direction_mₑ": {"at 3° from the normal to the bc plane": 0.83, "at 3° from c": 0.97, "along b": 1.1}, "electron_density_of_states_mass_mₑ": 0.88, "effective_density_of_conduction_states_at_300_K_per_cm3": 2.1e+19, "conduction_bottom_at": "Γ", "distance_to_the_next_conduction_band_of_its_spin_eV": 0.51, "hole_mass_mₑ": 11, "hole_masses_by_direction_mₑ": {"along b": 5.5, "at 16° from the normal to the bc plane": 16, "at 16° from c": 33}, "hole_density_of_states_mass_mₑ": 8.8, "effective_density_of_valence_states_at_300_K_per_cm3": 6.5e+20, "valence_top_at": "Γ", "distance_to_the_next_valence_band_of_its_spin_eV": 0.23}, "structure": {"cell": {"a": 7.137, "b": 11.074, "c": 6.473, "beta": 102.05}, "sites": [["K", "4g", 0, 0.1885, 0], ["K", "4h", 0, 0.2606, 0.5], ["K", "4i", 0.3736, 0, 0.1457], ["Fe", "4i", 0.1702, 0, 0.6436], ["O", "4i", 0.0978, 0, 0.3353], ["O", "8j", 0.2057, 0.3624, 0.2344]], "relaxed_in": "r²SCAN+U (U = 2.5 eV on Fe)", "starting_structure": "a measured one from the Crystallography Open Database"}, "ground_state": {"method": "r²SCAN+U", "program": "dft", "energy_above_hull_meV_per_atom": 10, "magnetic_order": "antiferromagnetic"}, "notes_on_the_results": {"notes": ["The remaining notes are on the crystal's structure and ground state.", "The crystal lies 10 meV per atom above another structure of this formula, one built by analogy in space group Cmc2_1."], "on_the_method": {"known_error": "We have no test on magnets or on bands as narrow as its holes', whose masses depend strongly on the functional and the U, and whose real carriers often hop as small polarons."}}, "run_times": {"this_property": ["r²SCAN+U single point with band energies, 5 runs (14 atoms, 160 k-points, spin-polarised): from 30 s (bands at 101 k-points) to 58 s (bands at 320 k-points) on 16 vCPUs (AMD EPYC), summing to 3.6 min.", "BoltzTraP2, band interpolation and Boltzmann transport (14 atoms, 8 bands, 279 irreducible k-points): 6 s on 4 vCPUs (AMD EPYC).", "Together these used 59 vCPU-minutes."]}}